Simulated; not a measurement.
{"formula": "CeIr2", "space_group": "Fd-3m", "property": "relaxed structure and ground state", "method": {"name": "PBEsol", "program": "dft", "in_general": "The crystal is relaxed with density functional theory in a plane-wave PAW code, using PBEsol, a GGA functional, with spin. DFT starts from a learned potential's guess (PET-MAD or PET-OMat) where that lies near the starting structure, and from the starting structure too where the guess goes far. A few collinear magnetic orders are tried wherever a moment survives, and the relaxation keeps the starting symmetry unless such an order lowers it. All this is at 0 K, for perfectly ordered crystals, without zero-point energy, spin–orbit coupling, a Hubbard U or long-range dispersion forces."}, "notes": ["Ce's 4f electrons are in the valence. Functionals often place such levels poorly, and we haven't tested PBEsol on them."], "values": {"volume_Å3_per_atom": 17.77, "density_g_per_cm3": 16.34, "formation_energy_eV_per_atom": -0.723, "band_gap_eV": 0.0, "magnetic_order": "none"}, "structure": {"origin_choice": 2, "cell": {"a": 7.527}, "sites": [["Ce", "8a", 0.125, 0.125, 0.125], ["Ir", "16d", 0.5, 0.5, 0.5]], "relaxed_in": "PBEsol", "starting_structure": "a calculated one from the Materials Project", "before_relaxation": {"space_group": "Fd-3m", "origin_choice": 2, "cell": {"a": 7.595}, "sites": [["Ce", "8a", 0.125, 0.125, 0.125], ["Ir", "16d", 0.5, 0.5, 0.5]]}}, "notes_on_the_results": {"notes": ["Relaxed CeIr₂: space group Fd-3m, 6 atoms in the primitive cell, 17.77 Å³ per atom, 16.34 g/cm³", "Neighbours: Ce has 12 Ir at 3.12 Å and 4 Ce at 3.26 Å. Ir has 6 Ir at 2.66 Å and 6 Ce at 3.12 Å [icosahedron].", "Formation energy: −0.723 eV per atom, from fcc Ce (space group Fm-3m) and fcc Ir (space group Fm-3m).", "Magnetism: no moments. No lower state came from starting with parallel or opposed spins.", "Band gap (PBEsol): none, so it is a metal. The density of states at the Fermi level, averaged over about 0.1 eV, is 1.68 per eV per atom."]}, "run_times": {"this_calculation": ["PBEsol single point, 16 runs: from 2 s (6 atoms, 7×7×7 k-mesh, light settings) to 7.9 min (12 atoms, 256 k-points, spin-polarised, light settings) on 4 vCPUs, summing to 17 min.", "PBEsol relaxation (6 atoms, 7×7×7 k-mesh, 5 steps): 33 s on 4 vCPUs (Intel Xeon).", "PBEsol single point with band energies (6 atoms, 432 k-points, bands at 83 k-points): 4 s on 4 vCPUs (AMD EPYC).", "Together these used 69 vCPU-minutes."]}}